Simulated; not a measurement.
{"material": "amorphous Si₇₄Mg₂₀P₆ oxide", "nominal_atomic_percent": {"Mg": 7.07, "O": 64.66, "P": 2.12, "Si": 26.15}, "how_its_cells_were_made": "The learned potential PET-MAD-S 1.6 cooled 6 melts of about 99 atoms (starting temperature 3800 to 4500 K) at 83 to 98 K/ps, with its pressure corrected to DFT's, to 45% of their starting temperature, and then to 300 K in a few ps. VASP, in r²SCAN+rVV10 without spin, then relaxed each glass's atoms and volume at 0 K. Springs kept the hot anions from pairing. So fast a quench leaves more disorder than a real glass has, and the composition may really crystallise or unmix.", "cell": "Number 1 of 6. One cell's values scatter about the glass's.", "atoms_in_the_cell": {"Mg": 7, "O": 64, "P": 2, "Si": 26}, "structure": {"method": "A learned potential's quench, last relaxed in r²SCAN+rVV10 by our DFT code.", "cubic_cell_side_angstrom": 11.481, "positions_angstrom": {"Mg": [[1.27, 9.1, 0.07], [3.32, 9.11, 9.42], [7.33, 10.4, 10.74], [5.82, 8.14, 8.32], [1.81, 7.09, 3.08], [9.06, 7.63, 11.32], [11.06, 4.71, 1.84]], "O": [[9.34, 11.11, 0.59], [9.28, 7.31, 7.12], [7.04, 6.65, 8.0], [6.52, 0.68, 8.19], [2.2, 4.06, 4.04], [4.67, 11.17, 9.83], [2.44, 8.32, 4.24], [4.57, 7.47, 9.64], [11.43, 6.62, 2.79], [9.77, 3.26, 1.35], [0.89, 1.71, 3.73], [4.16, 9.08, 7.61], [4.5, 2.22, 8.88], [8.6, 10.99, 7.07], [11.21, 11.26, 2.41], [11.11, 3.62, 8.2], [8.85, 10.2, 3.09], [3.61, 3.03, 2.05], [0.97, 7.82, 7.21], [10.65, 1.64, 10.95], [3.07, 9.92, 11.24], [3.84, 10.32, 5.14], [10.78, 8.39, 0.95], [7.22, 2.61, 1.57], [6.89, 0.72, 11.13], [9.08, 5.23, 8.49], [10.51, 4.28, 10.59], [9.66, 3.32, 6.02], [4.99, 7.48, 1.16], [9.84, 6.13, 1.0], [9.65, 11.21, 9.46], [8.93, 7.49, 9.5], [10.62, 1.16, 7.37], [9.09, 1.23, 2.82], [2.51, 6.15, 8.63], [8.53, 3.73, 3.63], [0.3, 10.67, 11.01], [0.74, 2.88, 6.01], [4.46, 4.7, 9.41], [10.76, 8.28, 5.32], [1.34, 4.26, 1.56], [4.1, 0.19, 7.34], [9.46, 5.84, 4.99], [3.27, 5.93, 11.26], [9.15, 7.67, 2.72], [2.25, 7.81, 1.32], [1.53, 8.28, 9.74], [4.18, 0.77, 0.77], [5.55, 10.05, 0.62], [6.67, 8.72, 2.74], [11.45, 6.18, 9.04], [5.69, 3.14, 11.07], [8.17, 8.24, 4.9], [3.33, 5.77, 2.41], [6.16, 10.22, 6.43], [11.07, 4.03, 3.92], [7.44, 8.53, 0.25], [8.28, 2.9, 10.69], [3.09, 2.81, 10.97], [10.94, 9.97, 7.48], [1.23, 10.09, 5.67], [7.02, 9.68, 8.87], [1.73, 1.24, 1.34], [2.13, 10.87, 3.28]], "P": [[10.39, 7.26, 1.89], [8.5, 6.68, 8.32]], "Si": [[10.89, 2.68, 6.91], [9.63, 4.26, 4.71], [1.23, 7.14, 8.67], [6.12, 8.63, 1.19], [4.31, 10.88, 11.42], [10.0, 11.21, 7.85], [7.12, 10.74, 7.65], [3.11, 1.98, 0.9], [4.41, 3.25, 10.11], [8.59, 2.69, 2.38], [3.74, 6.11, 9.71], [9.79, 2.96, 11.18], [4.95, 0.73, 8.6], [6.97, 2.24, 11.46], [1.15, 0.52, 2.67], [10.48, 0.0, 10.87], [8.14, 8.79, 3.38], [2.64, 4.26, 2.45], [4.51, 10.28, 6.59], [9.42, 7.39, 5.52], [10.58, 4.85, 9.07], [9.62, 11.3, 2.21], [3.49, 6.83, 1.09], [0.92, 3.15, 4.43], [0.26, 9.04, 6.42], [2.41, 9.85, 4.54]]}}, "density": {"method": "The volume that VASP's r²SCAN+rVV10 gave after the learned potential's quench.", "known_error": "It was 4% from the measured density (root mean square) in 45 oxide glasses and dense films.", "caution": "Some of these results are doubtful; see the notes after them.", "g_per_cm3": 2.18, "notes_on_the_results": {"caution": ["In this cell, 9.7% of the volume lies over 2.2 Å from any atom, where another cell of this glass has 2%. Such holes can put the density, the conductivity and the dielectric constants far under a dense film's."]}}, "thermal_conductivity": {"method": "Calculated by the harmonic theory of Allen and Feldman, in r²SCAN+rVV10 without spin, by our plane-wave PAW DFT code. That relaxed the cell's atoms again at its volume, to 0.003 eV/Å, and found its force constants by perturbation theory, at 500 eV and Γ. They were interpolated to 4×4×4 wavevectors, with the long-ranged forces of the Born charges. A mode's diffusivity sums its couplings to the others by the heat flux, and we gave that sum's delta function a Gaussian's standard deviation of 1.5 meV, which is four spacings of the lower half of the modes. The modes have Bose–Einstein statistics, and the structure is frozen at every temperature. Anharmonicity, the long free paths of sound waves, any electrons' heat and a film's interfaces are left out.", "known_error": "It usually reads low, and it failed its check on films. For about 55 bulk oxide glasses at room temperature, it gave a median 0.8 of the measured value, and 0.65 to 1.1 for eight in ten. About a quarter of those were measured as diffusivities, which we multiplied by our own heat capacities. For 19 oxide and nitride films the median was 0.8 too, but that range was 0.5 to 1.6, and it predicted the changes between one laboratory's films no better than assuming none. In–Zn and In–Ga–Zn oxides read 0.45 to 0.75, and no oxide of Hf or Zr could be checked. Other temperatures are nearly unchecked, and the cold values can be much lower still, as Si₃N₄'s was at 100 K.", "at_300_k_w_per_m_k": 0.859, "along_x_y_and_z_at_300_k_w_per_m_k": [0.806, 0.989, 0.782], "by_temperature_w_per_m_k": {"100 K": 0.437, "150 K": 0.604, "200 K": 0.718, "250 K": 0.799, "300 K": 0.859, "400 K": 0.941, "500 K": 0.992, "600 K": 1.02}}, "dielectric_response": {"method": "Perturbation theory in r²SCAN+rVV10 by our DFT code, on a shifted 2×2×2 mesh, with the ions' part from the harmonic modes at Γ. One soft mode can dominate that part in a cell.", "known_error": "These weren't themselves checked against measurements. In 356 oxide cells both constants were a median 2% above those of a method in VASP, whose static constant erred by about 25% against measured oxides. That one was 1.6 to 1.8 times too high for five of nine films with much La or Zr, and only 0.4 to 0.6 of the four highest measured constants, those of Nb₂O₅, SrTa₂O₆, LaLuO₃ and a bismuth borate.", "electronic_dielectric_constant": 2.12, "static_dielectric_constant": 4.42, "mean_born_charges_e": {"Mg": 1.94, "O": -1.58, "P": 3.21, "Si": 3.13}}, "run_times": ["r²SCAN+rVV10 relaxation, perturbation theory with a field and Allen–Feldman sums in our DFT code (99 atoms): 742 s on 16 vCPUs (AMD EPYC)."]}